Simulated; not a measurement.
{"property": "XPS core-level shifts at a defect", "host": "silicon", "formula": "Si", "space_group": "Fd-3m", "defect": "an interstitial As", "symbol": "As_i(-1)", "charge": -1, "series": ["Core-level shifts of As in silicon", "Core-level shifts of the host's atoms around an interstitial guest in silicon"], "method": "Every value is calculated by DFT, and not measured, in the plane-wave PAW program VASP 6.6.1. The cell has 216 sites, on a lattice from r²SCAN in our DFT code, with one mean-value k-point, a cutoff of 320 eV and the PAW files As_GW and Si_GW. The start is the lowest state of this charge in an earlier search of many sites, shapes and spins, in r²SCAN and HSE06. Its relaxation is in the meta-GGA r²SCAN, as a closed shell. That state's bonds, charges and core levels are used to choose at most three atoms, within 5.5 Å of the defect. On that structure, r²SCAN, the screened hybrid HSE06 and the GGA PBEsol give each one's binding energy as the difference of two total energies (ΔSCF), without and with a whole core hole. Its electron leaves the cell, the valence electrons relax, and the atoms and the other core electrons are held. The hole has no spin, and there is no spin–orbit coupling. Such an energy holds a constant of the PAW file, so only its shift is given, from a reference in the same supercell. Our own code aligns each cell with the perfect one by its far atoms' core levels, and takes out the potential of a charged defect's images, as Kumagai and Oba's point charges (Phys. Rev. B 89, 195205) in the crystal's calculated static permittivity. The warm-ups start from neutral atoms' density, which in a charged cell draws a harmless warning from VASP's mixer (BRMIX).", "definitions": "A positive shift is to a higher binding energy. It's that between two peaks of one sample, with one Fermi level, in the limit of few defects. A defect that moves the Fermi level also moves all the peaks together, which isn't counted. A charged defect's own potential is counted, with no screening by free carriers or by a nearby defect of the other sign. The initial-state part is from the Kohn–Sham core level in the ground state, and the screening part is the rest, which is negative where the electrons screen the hole better than at the reference. The final state is the one that an SCF with a closed shell reached, and there are no satellites, widths or intensities. Few atoms lie beside a dilute defect, so a shift doesn't show that its peak could be seen. A small v is a vacancy.", "lab_check": "This method missed its lab check, whose mark was a mean miss of 25%. On 36 shifts of a host's atom with one or two known bonds changed, r²SCAN's mean miss was 0.63 eV, or 56% of the measured shifts' mean size (59% in HSE06 and 52% in PBEsol). Of the 34 that were measured at 0.3 eV or more, it gave 33 the right sign and 1 almost no shift, but it gave the smaller shift of Si–H in silicon the wrong sign. All are lines of O, C, Si, Ge or As, so no metal's line was checked, and none was measured at a lone defect in a bulk crystal. They are of the same bond at a surface, at an interface or in a film, where its strain, screening and charge differ. Our shift was too large in 13 of the 14 where our defect was charged (mostly O–H), and too small in 15 of the 22 where it was neutral. On 6 shifts between two forms of a guest, mostly in heavily doped or implanted samples, r²SCAN's mean miss was 2.55 eV (89%), with every sign right. Most of that miss is from two shifts in SiO₂ between forms of opposite charge, which it made about 2.5 times too large.", "known_error": "In our tests in r²SCAN, a cell about twice as large moved 35 shifts at 16 charged defects by a mean 0.02 eV (1.5% of their mean size) and at most 0.08, and 12 shifts at 6 neutral ones by a mean 0.04 eV (6%) and at most 0.15, at a deep defect in silicon. A cutoff of 600 eV with harder PAW files for the light elements moved 20 shifts by a mean 0.01 eV (0.7%). Like atoms' core levels in the perfect cells differ by up to 0.04 eV, and mostly by under 0.01, so a shift of under 0.1 eV means little. Searching 47 defects again, with three times the random moves, found a state that was over 0.1 eV lower at 5 of their 154 stable charges (3%), all in oxides.", "notes": ["With one k-point, atoms that should be alike beside a deep defect in silicon can differ in their places and shifts, and the most shifted of them is the one given. ", "This PAW file for As freezes the shallow 3d shell that holds the hole, which can put its shifts off, above all beside O or F. ", "In our tests on a few gas molecules, the frozen core of this PAW file for Si made Si 2p shifts about 10% larger than all-electron ΔSCF's in PySCF with bonds to F or Cl, and about 20% with bonds to O."], "lines": [{"line": "As 3d", "atom": "As1", "which": "the defect's own As", "neighbours_in_r²SCAN": "6 Si at 2.26 to 2.91 Å", "against": "the line of As_Si(+1) in the same crystal", "shift_eV": {"r²SCAN": -2.67, "HSE06": -2.78, "PBEsol": -2.36}, "agreement_between_methods": "The three methods agree on the sign. They span 0.42 eV, or 16% of their mean size.", "parts_in_r²SCAN_eV": {"initial_state": -2.35, "screening": -0.32}, "alignment_and_images_included_in_r²SCAN_eV": -0.37, "reference_sites_in_r²SCAN": [{"neighbours": "4 Si at 2.42 Å"}]}, {"line": "Si 2p", "atom": "Si3", "which": "the Si whose bonds the defect changes most, or one of several such, which is on or near a site of its own, 2.3 Å from the nearest part of the defect", "neighbours_in_r²SCAN": "1 As at 2.26 Å and 3 Si at 2.29 to 2.37 Å", "against": "the line of Si in the perfect crystal", "shift_eV": {"r²SCAN": -0.74, "HSE06": -0.79, "PBEsol": -0.65}, "agreement_between_methods": "The three methods agree on the sign. They span 0.14 eV, or 19% of their mean size.", "parts_in_r²SCAN_eV": {"initial_state": -0.54, "screening": -0.2}, "alignment_and_images_included_in_r²SCAN_eV": -0.16, "reference_sites_in_r²SCAN": [{"neighbours": "4 Si at 2.36 Å"}]}], "structure_in_r²SCAN": {"shape": "One As lies between the sites, with 6 Si at 2.26 to 2.91 Å. Of the host's other atoms, these have drawn apart: Si–Si from 2.36 to 3.81 Å.", "largest_force_eV_per_Å": 0.03, "triplet_above_the_closed_shell_at_this_structure_and_k_point_eV": 0.61, "nearest_and_most_shifted_atoms": {"columns": "atom, x, y and z (Å from the defect's middle), and initial-state shift (eV; As 3d and Si 2p) from its own site in the perfect crystal, or for one of the defect's own atoms from its reference", "rows": ["As1 0.000 0.000 0.000 -2.35", "Si2 0.236 -1.093 -1.967 -0.54", "Si3 -1.963 1.104 0.231 -0.54", "Si4 -0.207 2.231 1.361 -0.19", "Si5 1.370 -2.226 -0.218 -0.19", "Si6 1.199 0.707 2.552 -0.20", "Si7 2.561 -0.701 1.189 -0.20", "Si8 -3.016 -0.641 1.311 -0.34", "Si9 1.319 0.647 -3.024 -0.34", "Si10 -1.483 -1.984 2.509 -0.19", "Si11 2.518 1.990 -1.492 -0.18", "Si12 -0.126 -3.397 1.168 -0.22", "Si13 1.178 3.404 -0.136 -0.22", "Si14 -1.545 -2.134 -2.962 -0.27", "Si15 -2.953 2.140 -1.554 -0.27", "Si16 -0.141 -0.655 3.920 -0.25", "Si17 -1.539 3.542 2.716 -0.42", "Si18 2.726 -3.537 -1.549 -0.42", "Si19 -4.326 0.702 2.672 -0.33", "Si20 2.679 -0.696 -4.334 -0.32"]}, "references": {"As_Si(+1)": "One As lies on a 4-fold site of Si, with 4 Si at 2.42 Å."}, "primitive_cell_Å": ["0.0000 2.7221 -2.7221", "-2.7221 -2.7221 0.0000", "0.0000 2.7221 2.7221"], "supercell_matrix": [[-3, -6, -3], [-3, 0, 3], [-3, 0, -3]], "nearest_image_Å": 16.3}, "run_times": ["r²SCAN relaxation in VASP, with core levels and a triplet's single point (217 atoms): 874 s on 16 vCPUs (AMD EPYC).", "r²SCAN relaxation of the perfect cell in VASP, with core levels and Bader charges (216 atoms): 466 s on 16 vCPUs (AMD EPYC).", "r²SCAN relaxation in VASP, with core levels, a triplet's single point and Bader charges (216 atoms): 805 s on 16 vCPUs (AMD EPYC).", "r²SCAN single point in VASP, and its Bader charges in critic2 (216 atoms): 447 s on 16 vCPUs (Intel Xeon).", "r²SCAN single points without a core hole and with each, in VASP, from a semilocal warm-up, 3 runs (216 to 217 atoms): 488 to 820 s each on 16 vCPUs (AMD EPYC, Intel Xeon).", "HSE06 single point without a core hole, in VASP, from a semilocal warm-up, 3 runs (216 to 217 atoms): 1,251 to 1,365 s each on 16 vCPUs (AMD EPYC, Intel Xeon).", "HSE06 single point with a core hole, in VASP, from a semilocal warm-up, 4 runs (216 to 217 atoms): 870 to 1,352 s each on 16 vCPUs (AMD EPYC).", "PBEsol single points without a core hole and with each, in VASP, from a semilocal warm-up, 3 runs (216 to 217 atoms): 297 to 382 s each on 16 vCPUs (AMD EPYC).", "PBEsol single point without a core hole, in VASP, from a semilocal warm-up (216 atoms): 156 s on 16 vCPUs (AMD EPYC)."]}